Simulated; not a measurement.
{"material": "ZrO2 with Y on 6.25% of the cation sites and Nb on 6.25% of the cation sites, as a (001) film at -2% biaxial strain", "series": ["Fluorite oxides with 2 Y on cation sites and 2 Nb on cation sites, in a cell of 32 formula units, as a (001) film at -2% strain: the host changes", "ZrO2 with 2 Y on cation sites and 2 Nb on cation sites, in a cell of 32 formula units, as a (001) film: the strain changes", "ZrO2 with 2 X on cation sites and 2 Nb on cation sites, in a cell of 32 formula units, as a (001) film at -2% strain: the element X changes"], "method": "Plane-wave PAW DFT in our DFT code, with static nuclei, in a neutral periodic cell of 32 formula units, Zr28Y2Nb2O64. Structures were searched with the learned potential PET-MAD, which also proposed the steps, and relaxed on r²SCAN+rVV10's forces at the k-point (¼, ¼, ¼). Values in r²SCAN, PBEsol and LDA are each relaxed again in that functional, on its own lattice, and HSE06's are single points on the r²SCAN+rVV10 structures. Energies, gaps and charges are taken on four k-points that include Γ, after a search for lower electronic states, which also tries spin in the main method, and in the others if the gap is narrow. A gap is between the last filled and the first empty level there, a defect's included. The smooth cutoff is centred at 570 eV, or 510 eV in HSE06. The film is a bulk cell with no surfaces, whose plane is held at this strain from the same composition's stress-free polar phase (positive is tensile). It can stretch and shear out of that plane. The polar phase's long axis is a, its polar and spacer layers alternate along b, and its polar axis is c. Space groups are those of the pure oxides. The starting state was tested for a plateau by relaxing its atoms further, towards 0.001 eV/Å, and then its cell if they moved, and any fall of over 0.5 meV per formula unit was kept. The reversed states and any minimum on a route weren't tested so. The cations are in one fixed quasi-random arrangement. Coordinations are Hoppe's effective ones, with their weighted bond lengths. The dopants' and vacancies' sites aren't searched again in the reversed state, so it can differ in energy. Uniform reversal is a climbing elastic band on which the rows of anions along c are held in step, as is the ions' net shift along a and b. The atoms are otherwise free. A barrier is its top over the starting state. That top wasn't tested for a second unstable direction, so a lower way may lie beside it. The polarisation is half the charge that a reversal moves along c, by Berry phases. Those phases, and the images' and the reversed state's energies, are at (¼, ¼, ¼). The steepest slope is the field along c at which the band's own path would run downhill throughout. Nothing is relaxed in a field, so it only estimates the intrinsic coercive field. Real films switch by nuclei and moving walls, at lower fields. The free path holds no atoms, and its barrier depends on the cell's size. It was searched with PET-MAD, on which its way between the saddles rests. The other methods have only the saddle that is highest in the main one.", "known_errors": ["The checks against measurements give mean differences, for r²SCAN+rVV10 unless another method is named. Our marks were set beforehand. A value's is in brackets, and changes between compositions or stresses have to be within 50% of their size, with 80% going the right way.", "The polarisation by the tetragonal route, against spontaneous ones inferred from Y-doped HfO2 films: 12% off on 3 values (mark 20%). This met our marks.", "That polarisation, against √3 times the remanent one of (111) HfO2 films with Ce, Y or Zr: 2.1 times as large on 5 values (mark 20%); the changes are 46% off; 2 of 2 go the right way. This missed our marks. A remanent value counts only the part of a film that is polar and switches.", "The steepest slope of a uniform reversal's energy against its polarisation, on the route where it's least, against the coercive fields along c of (111) HfO2 films with Ce, Y or Zr: 7.7 times as large on 5 values (mark 50%). This missed our marks. Films switch by nuclei and moving walls.", "Barriers have no measured values. Other dopants weren't checked, nor the effects of vacancies or strain.", "VASP's r²SCAN+rVV10 differs by 4% on 22 barriers (of 74 meV per formula unit on average).", "In undoped crystals, on 24 barriers (of 106 meV per formula unit on average), the differences from the RPA are 5% for r²SCAN+rVV10, 7% for r²SCAN, 5% for PBEsol, 9% for LDA and 12% for HSE06.", "The free path is searched twice, the second time harder, and the lower sound one is kept. ", "Our DFT code warns that the Berry phases' mesh is coarse, but 2×2×4 k-points changed 15 polarisations by 0.3% at most.", "Another quasi-random arrangement of the dopants changed 48 uniform barriers by 11% on average, and 37 meV per formula unit at most."], "doubts": ["Some of these results are doubtful; see the notes after them."], "starting_state": {"r²SCAN+rVV10": {"a_b_c_A": [5.17, 4.968, 5.161], "angles_deg": [89.7, 89.9, 90.0], "volume_per_cation_site_A3": 33.14, "by_element": {"Y": {"coordination": 6.8, "bond_A": 2.242, "bader_charge_e": 2.24}, "Zr": {"coordination": 6.7, "bond_A": 2.131, "bader_charge_e": 2.69}, "Nb": {"coordination": 6.6, "bond_A": 2.035, "bader_charge_e": 2.88}, "O": {"coordination": 3.4, "bond_A": 2.125, "bader_charge_e": -1.33}}, "mean_anion_shifts_from_fluorite_A": {"tetragonal_along_a": 0.344, "polar_along_c": 0.303, "antipolar_along_c": 0.297}, "mean_stress_in_the_plane_GPa": -9.5}, "gap_eV": {"r²SCAN+rVV10": 3.61, "HSE06": 4.71}}, "uniform_reversal": {"by the tetragonal structure": {"motion": "The threefold oxygens go back through their fluorite sites, and the same layers end polar.", "barrier_meV_per_formula_unit": {"r²SCAN+rVV10": 36.2, "r²SCAN": 35.2, "PBEsol": 33.7, "HSE06": 32.1}, "polarisation_uC_per_cm2": {"r²SCAN+rVV10": 60.0, "r²SCAN": 58.3, "PBEsol": 60.3, "LDA": 61.2}, "steepest_slope_as_a_field_there_and_back_MV_per_cm": {"r²SCAN+rVV10": [9.8, 9.9], "r²SCAN": [9.5, 9.4], "PBEsol": [9.5, 9.5], "LDA": [8.9, 9.3]}, "reversed_state's_energy_meV_per_formula_unit": {"r²SCAN+rVV10": -3.5, "r²SCAN": -3.5, "PBEsol": -3.4, "LDA": -3.5}, "r²SCAN+rVV10": {"tetragonal_minimum": "yes", "anions'_mean_travel_against_the_cations_A": 0.605, "effective_charge_of_an_anion_over_that_travel_e": -2.05, "images": {"charge_switched_uC_per_cm2": [0.0, 7.9, 16.9, 28.4, 35.9, 46.3, 60.3, 73.9, 84.2, 91.8, 103.5, 112.3, 120.0], "energy_meV_per_formula_unit": [0.0, 7.8, 25.3, 36.2, 31.8, 17.5, 6.6, 16.2, 33.6, 21.6, 4.0, -3.5], "largest_force_left_eV_per_A": 0.04}}, "top": {"r²SCAN+rVV10": {"a_b_c_A": [5.17, 4.968, 5.168], "angles_deg": [89.6, 89.5, 90.0], "volume_per_cation_site_A3": 33.18, "by_element": {"Y": {"coordination": 7.2, "bond_A": 2.266, "bader_charge_e": 2.25}, "Zr": {"coordination": 6.5, "bond_A": 2.126, "bader_charge_e": 2.69}, "Nb": {"coordination": 5.6, "bond_A": 1.99, "bader_charge_e": 2.87}, "O": {"coordination": 3.2, "bond_A": 2.121, "bader_charge_e": -1.34}}, "mean_anion_shifts_from_fluorite_A": {"tetragonal_along_a": 0.288, "polar_along_c": 0.15, "antipolar_along_c": 0.115}, "mean_stress_in_the_plane_GPa": -10.2}, "gap_eV": {"r²SCAN+rVV10": 3.7, "HSE06": 4.8}}}, "with the layers changing roles": {"motion": "The spacer layers turn polar as the polar ones turn into spacers. Halfway is the Pbcn structure, or the tetragonal one where the antipolar shift vanishes.", "barrier_meV_per_formula_unit": {"r²SCAN+rVV10": 38.8, "r²SCAN": 37.4, "PBEsol": 36.5, "HSE06": 34.8}, "polarisation_uC_per_cm2": {"r²SCAN+rVV10": 60.2, "r²SCAN": 58.6, "PBEsol": 60.5, "LDA": 61.5}, "steepest_slope_as_a_field_there_and_back_MV_per_cm": {"r²SCAN+rVV10": [9.5, 10.4], "r²SCAN": [9.0, 9.9], "PBEsol": [9.0, 9.8], "LDA": [8.7, 9.8]}, "reversed_state's_energy_meV_per_formula_unit": {"r²SCAN": -1.5, "PBEsol": -1.4, "LDA": -1.3}, "antipolar_shift_near_halfway_A": {"r²SCAN+rVV10": 0.01, "r²SCAN": 0.0, "PBEsol": 0.0, "LDA": 0.0}, "r²SCAN+rVV10": {"anions'_mean_travel_against_the_cations_A": 0.608, "effective_charge_of_an_anion_over_that_travel_e": -2.05, "images": {"charge_switched_uC_per_cm2": [0.0, 13.2, 28.9, 37.7, 46.3, 54.0, 60.9, 66.4, 73.9, 82.8, 91.9, 107.2, 120.5], "energy_meV_per_formula_unit": [0.0, 18.2, 36.8, 31.6, 21.2, 13.8, 11.9, 13.9, 21.2, 32.6, 38.7, 18.2], "largest_force_left_eV_per_A": 0.03}}, "top": {"r²SCAN+rVV10": {"a_b_c_A": [5.17, 4.968, 5.166], "angles_deg": [89.7, 90.8, 90.0], "volume_per_cation_site_A3": 33.16, "by_element": {"Y": {"coordination": 7.1, "bond_A": 2.261, "bader_charge_e": 2.25}, "Zr": {"coordination": 6.5, "bond_A": 2.125, "bader_charge_e": 2.69}, "Nb": {"coordination": 6.0, "bond_A": 2.01, "bader_charge_e": 2.88}, "O": {"coordination": 3.2, "bond_A": 2.121, "bader_charge_e": -1.34}}, "mean_anion_shifts_from_fluorite_A": {"tetragonal_along_a": 0.289, "polar_along_c": -0.149, "antipolar_along_c": 0.115}, "mean_stress_in_the_plane_GPa": -10.2}, "gap_eV": {"r²SCAN+rVV10": 3.58, "HSE06": 4.68}}}, "across the cation planes": {"motion": "The threefold oxygens go on through a plane of cations, by the Pbcm structure. That moves charge the opposite way to the other two routes.", "barrier_meV_per_formula_unit": {"r²SCAN+rVV10": 111.7, "r²SCAN": 120.6, "PBEsol": 115.5, "LDA": 117.1, "HSE06": 138.8}, "polarisation_uC_per_cm2": {"r²SCAN+rVV10": 64.5, "r²SCAN": 65.5, "PBEsol": 64.9, "LDA": 65.9}, "steepest_slope_as_a_field_there_and_back_MV_per_cm": {"r²SCAN+rVV10": [13.7, 13.5], "r²SCAN": [14.4, 14.1], "PBEsol": [14.9, 14.8], "LDA": [16.4, 16.5]}, "reversed_state's_energy_meV_per_formula_unit": {"r²SCAN+rVV10": 0.4, "r²SCAN": 0.4, "PBEsol": 0.2, "LDA": 0.1}, "r²SCAN+rVV10": {"anions'_mean_travel_against_the_cations_A": 0.684, "effective_charge_of_an_anion_over_that_travel_e": -1.95, "images": {"charge_switched_uC_per_cm2": [0.0, 8.2, 18.4, 31.2, 46.5, 64.2, 81.9, 97.4, 110.4, 120.9, 129.1], "energy_meV_per_formula_unit": [0.0, 7.5, 30.8, 66.6, 99.3, 111.5, 99.1, 67.4, 31.8, 7.7, 0.4], "largest_force_left_eV_per_A": 0.07}}, "top": {"r²SCAN+rVV10": {"a_b_c_A": [5.17, 4.968, 5.112], "angles_deg": [90.2, 89.9, 90.0], "volume_per_cation_site_A3": 32.82, "by_element": {"Y": {"coordination": 6.5, "bond_A": 2.258, "bader_charge_e": 2.24}, "Zr": {"coordination": 6.1, "bond_A": 2.115, "bader_charge_e": 2.67}, "Nb": {"coordination": 5.7, "bond_A": 1.983, "bader_charge_e": 2.86}, "O": {"coordination": 3.0, "bond_A": 2.097, "bader_charge_e": -1.33}}, "mean_anion_shifts_from_fluorite_A": {"tetragonal_along_a": 0.373, "polar_along_c": 0.636, "antipolar_along_c": 0.636}, "mean_stress_in_the_plane_GPa": -6.8}, "gap_eV": {"r²SCAN+rVV10": 3.68, "HSE06": 4.76}}}}, "easiest_uniform_route": {"r²SCAN+rVV10": "by the tetragonal structure", "r²SCAN": "by the tetragonal structure", "PBEsol": "by the tetragonal structure", "HSE06": "by the tetragonal structure"}, "lowest_free_path_found": {"search": "PET-MAD relaxed 14 paths, towards 3 reversed states. The one that was kept, by its r²SCAN+rVV10 top, began as the route across the cation planes, taken by single rows of oxygen. It has 6 high summits in PET-MAD, of which r²SCAN+rVV10 refined 1.", "barrier_meV_per_formula_unit": {"r²SCAN+rVV10": 27.7, "r²SCAN": 28.7, "PBEsol": 27.6, "LDA": 29.7}, "PET-MAD": {"deepest_well_on_the_way_under_both_polar_states_meV_per_formula_unit": 36}, "r²SCAN+rVV10": {"barrier_eV_per_cell": 0.89, "barrier_over_the_lowest_uniform_one": 0.77, "rows_of_oxygen_at_the_top": {"under a fifth of the way": 7, "on their way": 1, "over four fifths of the way": 0}}, "top": {"r²SCAN+rVV10": {"a_b_c_A": [5.17, 4.968, 5.168], "angles_deg": [91.0, 90.0, 90.0], "volume_per_cation_site_A3": 33.18, "by_element": {"Y": {"coordination": 6.7, "bond_A": 2.243, "bader_charge_e": 2.24}, "Zr": {"coordination": 6.6, "bond_A": 2.129, "bader_charge_e": 2.68}, "Nb": {"coordination": 6.1, "bond_A": 2.013, "bader_charge_e": 2.87}, "O": {"coordination": 3.3, "bond_A": 2.12, "bader_charge_e": -1.33}}, "mean_anion_shifts_from_fluorite_A": {"tetragonal_along_a": 0.345, "polar_along_c": 0.377, "antipolar_along_c": 0.377}, "mean_stress_in_the_plane_GPa": -8.5}, "gap_eV": {"r²SCAN+rVV10": 3.61, "HSE06": 4.73}}}, "changes": {"from": "ZrO2 with Y on 6.25% of the cation sites and Nb on 6.25% of the cation sites, as a (001) film at 0% biaxial strain", "the barrier to uniform reversal by the tetragonal structure, in meV per formula unit": {"r²SCAN+rVV10": 3.7, "r²SCAN": 4.3, "PBEsol": 1.0, "HSE06": 2.8, "methods_agree_on_the_sign": "too close to tell"}, "the barrier to uniform reversal with the layers changing roles, in meV per formula unit": {"r²SCAN+rVV10": 5.8, "r²SCAN": 6.9, "PBEsol": 3.3, "LDA": -0.2, "HSE06": 5.1, "methods_agree_on_the_sign": "too close to tell"}, "the barrier to uniform reversal across the cation planes, in meV per formula unit": {"r²SCAN+rVV10": -13.9, "r²SCAN": -18.2, "PBEsol": -15.1, "LDA": -10.1, "HSE06": -20.5, "methods_agree_on_the_sign": "yes"}, "the barrier on the lowest free path found, in meV per formula unit": {"r²SCAN+rVV10": -0.7, "r²SCAN": 1.9, "PBEsol": -1.4, "LDA": 2.7, "HSE06": 6.4, "methods_agree_on_the_sign": "too close to tell", "note": "The two paths lead to different reversed states, by different routes, which the methods can rank differently."}, "the polarisation that reverses by the tetragonal structure, in μC/cm²": {"r²SCAN+rVV10": 7.1, "r²SCAN": 7.6, "PBEsol": 6.6, "LDA": 5.2, "methods_agree_on_the_sign": "yes"}, "the polarisation that reverses across the cation planes, in μC/cm²": {"r²SCAN+rVV10": -2.3, "r²SCAN": -2.9, "PBEsol": -1.7, "LDA": -0.3, "methods_agree_on_the_sign": "too close to tell"}}, "r²SCAN+rVV10_structure_at_the_top_by_the_tetragonal_structure": {"cell_A": [[10.34, 0.0, 0.0], [0.0, 9.935, 0.0], [0.098, 0.071, 10.335]], "fractional_positions": {"Y": "0.0063 0.0029 0.0160; 0.5095 0.4988 0.5143", "Zr": "0.0096 0.0059 0.5099; 0.9911 0.2480 0.2612; 0.9956 0.2442 0.7584; 0.0031 0.5024 0.0106; 0.0089 0.5030 0.5113; 0.9930 0.7461 0.2622; 0.9897 0.7468 0.7610; 0.2434 0.0074 0.2570; 0.2410 0.0038 0.7582; 0.2590 0.2414 0.0040; 0.2596 0.2478 0.5099; 0.2412 0.5041 0.7612; 0.2594 0.7485 0.0102; 0.2560 0.7472 0.5086; 0.5082 0.0032 0.0137; 0.5075 0.0027 0.5076; 0.4929 0.2471 0.2625; 0.4932 0.2409 0.7587; 0.5081 0.5070 0.0068; 0.4937 0.7433 0.2577; 0.7416 0.0099 0.2601; 0.7476 0.0023 0.7656; 0.7587 0.2481 0.0092; 0.7603 0.2465 0.5143; 0.7392 0.5079 0.2571; 0.7450 0.5043 0.7595; 0.7616 0.7526 0.0114; 0.7608 0.7429 0.5064", "Nb": "0.2409 0.5051 0.2563; 0.4897 0.7448 0.7561", "O": "0.1422 0.1417 0.1422; 0.1090 0.1403 0.3891; 0.1428 0.1305 0.6356; 0.1169 0.1419 0.8837; 0.0822 0.4010 0.1670; 0.1690 0.3976 0.4000; 0.0975 0.3829 0.6500; 0.1632 0.3942 0.9122; 0.1492 0.6312 0.1436; 0.1067 0.6378 0.3902; 0.1432 0.6317 0.6388; 0.1027 0.6365 0.8919; 0.1019 0.8823 0.1683; 0.1682 0.8973 0.4153; 0.0852 0.8892 0.6600; 0.1662 0.8864 0.9059; 0.3905 0.1249 0.1376; 0.3577 0.1037 0.3921; 0.3917 0.1163 0.6373; 0.3606 0.1049 0.8898; 0.3248 0.3677 0.1643; 0.4093 0.3458 0.4092; 0.3437 0.3642 0.6594; 0.4157 0.3524 0.9144; 0.3904 0.6151 0.1403; 0.3477 0.6083 0.3815; 0.3922 0.6240 0.6491; 0.3548 0.6105 0.8921; 0.3491 0.8711 0.1458; 0.4174 0.8481 0.4116; 0.3364 0.8588 0.6583; 0.4205 0.8502 0.9014; 0.6388 0.1355 0.1337; 0.6062 0.1331 0.3837; 0.6433 0.1232 0.6335; 0.6083 0.1403 0.8875; 0.5788 0.3965 0.1640; 0.6685 0.3845 0.4044; 0.6019 0.3800 0.6699; 0.6670 0.4044 0.9212; 0.6405 0.6352 0.1290; 0.6133 0.6404 0.3796; 0.6426 0.6384 0.6412; 0.5998 0.6453 0.8797; 0.5926 0.8914 0.1651; 0.6670 0.8962 0.4187; 0.5769 0.8860 0.6724; 0.6630 0.9004 0.9202; 0.8837 0.1252 0.1459; 0.8576 0.1115 0.3934; 0.8948 0.1145 0.6409; 0.8567 0.1220 0.8855; 0.8376 0.3685 0.1537; 0.9192 0.3540 0.4147; 0.8458 0.3626 0.6570; 0.9142 0.3616 0.9047; 0.8937 0.6224 0.1378; 0.8590 0.6082 0.3881; 0.8936 0.6147 0.6386; 0.8526 0.6147 0.8915; 0.8440 0.8660 0.1592; 0.9176 0.8541 0.4137; 0.8305 0.8576 0.6580; 0.9024 0.8612 0.8975"}}, "notes_on_the_results": {"doubts": ["In PET-MAD the free path passes through a structure 36 meV per formula unit below both polar states. The barrier that is given counts from the start, and the climb out of that structure is larger."]}, "run_times": ["tighter r²SCAN+rVV10 relaxations of the phases in our DFT code, 6 runs (96 atoms): 42 to 138 s each on 8 vCPUs (AMD EPYC, Intel Xeon).", "one route's r²SCAN+rVV10 relaxations and elastic bands in our DFT code, with starts and steps from PET-MAD, 3 runs (96 atoms): 641 to 2,376 s each on 8 vCPUs (Intel Xeon).", "a search for paths with PET-MAD, and its r²SCAN+rVV10 saddles in our DFT code, 2 runs (96 atoms): 1,166 to 1,394 s each on 16 vCPUs (AMD EPYC, Intel Xeon).", "r²SCAN+rVV10 single points in our DFT code, with a search for lower electronic states and Bader charges (96 atoms): 2,445 s on 8 vCPUs (Intel Xeon).", "the phases, bands and saddle relaxed again in r²SCAN, in our DFT code, with steps from PET-MAD (96 atoms): 3,705 s on 8 vCPUs (Intel Xeon).", "tighter r²SCAN relaxations of the phases in our DFT code (96 atoms): 400 s on 8 vCPUs (AMD EPYC).", "r²SCAN single points in our DFT code, with a search for lower electronic states (96 atoms): 655 s on 8 vCPUs (AMD EPYC 9755).", "the phases, bands and saddle relaxed again in PBEsol, in our DFT code, with steps from PET-MAD (96 atoms): 2,769 s on 8 vCPUs (Intel Xeon).", "tighter PBEsol relaxations of the phases in our DFT code (96 atoms): 334 s on 8 vCPUs (Intel Xeon).", "PBEsol single points in our DFT code, with a search for lower electronic states (96 atoms): 297 s on 8 vCPUs (Intel Xeon).", "the phases, bands and saddle relaxed again in LDA, in our DFT code, with steps from PET-MAD (96 atoms): 1,858 s on 8 vCPUs (Intel Xeon).", "tighter LDA relaxations of the phases in our DFT code (96 atoms): 286 s on 8 vCPUs (Intel Xeon).", "LDA single points in our DFT code, with a search for lower electronic states (96 atoms): 155 s on 8 vCPUs (Intel Xeon).", "HSE06 single points in our DFT code, with a search for lower electronic states (96 atoms): 60 s on one H100.", "r²SCAN+rVV10 single points in our DFT code, with a search for lower electronic states and Berry phases (96 atoms): 1,890 s on 8 vCPUs (Intel Xeon).", "r²SCAN single points in our DFT code, with a search for lower electronic states and Berry phases (96 atoms): 1,377 s on 8 vCPUs (AMD EPYC).", "PBEsol single points in our DFT code, with a search for lower electronic states and Berry phases (96 atoms): 690 s on 8 vCPUs (AMD EPYC).", "LDA single points in our DFT code, with a search for lower electronic states and Berry phases (96 atoms): 467 s on 8 vCPUs (Intel Xeon)."]}